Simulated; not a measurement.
{"formula": "CsRbAl2F8", "space_group": "R-3", "property": "refractive index and optical absorption", "method": {"name": "r²SCAN by independent particles, moved to HSE06's gap, without excitons, local fields, phonons or spin–orbit coupling", "program": "dft", "known_error": "In our tests on 54 crystals with direct gaps over 1.2 eV, it missed the refractive index measured below the gap by 3% on average, while Abbe numbers were about a quarter too high, and absorption near the edge was often only half the measured."}, "notes": ["The onsets rest on HSE06's gap, which is too narrow in such halides, and leave out excitons, which lower a real edge and so take back part of that error. In our tests on five, that gap lay from 1.5 eV under the measured edge of absorption to 0.3 above it.", "The remaining notes are on the crystal's structure and ground state.", "The gap of a halide in r²SCAN is typically 25 to 35% too narrow, by our tests."], "caution": "The crystal's structure or ground state is in some doubt; see the notes after the results.", "values": {"refractive_index_at_long_wavelengths": 1.35, "electronic_permittivity": 1.83, "refractive_index_at_589_nm": 1.36, "refractive_index_at_589_nm_by_polarisation": {"across c": 1.36, "along c": 1.35}, "birefringence_at_long_wavelengths": 0.006, "birefringence_at_589_nm": 0.006, "abbe_number": 110, "onset_of_direct_absorption_at_1_per_μm_eV": 9.49, "onset_above_band_gap_eV": 0.52, "onset_of_direct_absorption_at_10_per_μm_eV": 9.99, "direct_absorption_at_589_nm_per_μm": 0, "efficiency_of_an_ideal_solar_cell_0.5_μm_thick_by_direct_absorption_percent": 0.0}, "structure": {"cell": {"a": 6.381, "c": 19.664}, "sites": [["Cs", "3a", 0, 0, 0], ["Rb", "3b", 0, 0, 0.5], ["Al", "6c", 0, 0, 0.2598], ["F", "6c", 0, 0, 0.3454], ["F", "18f", 0.0342, 0.2652, 0.767]], "relaxed_in": "r²SCAN", "starting_structure": "a calculated one from the Alexandria database"}, "ground_state": {"method": "r²SCAN", "program": "dft", "energy_above_hull_meV_per_atom": 112, "magnetic_order": "none"}, "notes_on_the_results": {"notes": ["Every transition is moved up by 1.35 eV, which makes the least direct gap 9.12 eV, as in HSE06. The band gap in HSE06 is 8.96 eV, and without phonons nothing is absorbed between the two.", "The transition across r²SCAN's least direct gap, at Γ, is weak: its Kane energy 2|p|²/m is 0.27 eV, as a mean over polarisations (0.22 across c and 0.38 along c). That is summed over the 3 transitions within about 0.03 eV of the lowest. The first transition at that point whose mean Kane energy is 1 eV or more lies 0.37 eV higher.", "Direct absorption that is under 1 per μm, but can still matter in a thick piece, begins at the least direct gap of 9.12 eV.", "Some polarisation reaches 1 per μm at 9.41 eV, and at 9.56 eV all of them do, a spread of 0.15 eV. By axis, it is first reached at 9.56 eV across c and 9.41 eV along c.", "Up to 16 eV, the mean ε₂, smoothed by 0.1 eV, has peaks of 1.3 at 11.8 eV and 2.5 at 15.8 eV.", "The remaining notes are on the crystal's structure and ground state.", "The crystal's relaxation moved far from the starting structure."]}, "run_times": {"this_property": ["HSE06 single point with band energies (12 atoms, 25 k-points, bands at 4 k-points): 15 s on 16 vCPUs (Intel Xeon).", "r²SCAN single point with independent-particle optics (12 atoms, 81 k-points, 96 bands, k·p interpolation between the k-points): 51 s on 4 vCPUs (Intel Xeon).", "r²SCAN single point with independent-particle optics (12 atoms, 81 k-points, 1 k-point for the optics, 36 empty bands): 15 s on 4 vCPUs (Intel Xeon).", "Together these used 8.4 vCPU-minutes."]}}